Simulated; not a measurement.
{"formula": "TiTaSbO6", "space_group": "P-1", "property": "Mössbauer parameters", "of": {"nucleus": "121Sb"}, "method": {"name": "r²SCAN", "program": "dft", "known_error": "In our tests its isomer shifts missed 16 measured ones by 0.5 mm/s on average, and its quadrupole couplings missed 83 measured ones of various elements, three of them Sb's, by 10% in the median."}, "notes": ["The parameters are for atoms at rest. Velocities are for the γ ray of 37.13 keV. The coupling is eQVzz, for the ground level's tabulated quadrupole moment Q of −543 mb (Stone, IAEA, INDC(NDS)-0833, 2021).", "The isomer shift is against InSb, from the density at the nucleus by a straight line that is fitted to the measured shifts of 16 sites. In our tests that line put InSb itself at +0.47 mm/s, and not at zero. How well it ranks similar crystals hasn't been tested.", "Spin–orbit coupling is left out, which can move the gradients at and beside Ta and Sb. In our tests it moved some heavy elements' by next to nothing, and Bi's in Bi₂Se₃ by over half.", "The remaining notes are on the crystal's structure and ground state.", "The gap in r²SCAN is typically 20 to 30% too narrow, by our tests."], "values": {"sites": {"Sb": {"isomer_shift_mm_per_s": -5.3, "quadrupole_coupling_mm_per_s": 15.65, "Vzz_1e21_V_per_m2": -35.7, "asymmetry": 0.33, "Vzz_axis": "at 43° to its shortest bond (to O)"}}}, "structure": {"cell": {"a": 4.837, "b": 5.507, "c": 8.65, "alpha": 91.55, "beta": 106.26, "gamma": 90.38}, "sites": [["Ti", "2i", 0.0643, 0.3274, 0.1528], ["Ta", "2i", 0.4138, 0.1752, 0.8482], ["Sb", "2i", 0.2981, 0.7424, 0.4991], ["O", "2i", 0.0945, 0.9244, 0.7772], ["O", "2i", 0.1741, 0.4311, 0.7743], ["O", "2i", 0.2214, 0.6527, 0.0606], ["O", "2i", 0.3424, 0.1514, 0.063], ["O", "2i", 0.3502, 0.4161, 0.3625], ["O", "2i", 0.4863, 0.0865, 0.6365]], "relaxed_in": "r²SCAN", "starting_structure": "a calculated one from the Materials Project"}, "ground_state": {"method": "r²SCAN", "program": "dft", "energy_above_hull_meV_per_atom": 8, "magnetic_order": "none"}, "notes_on_the_results": {"notes": ["By Löwdin's projections, Sb's valence shell holds 1.73 s and 1.79 p electrons, of which the p orbital along the axis of Vzz holds 0.80 electrons, and the two across it 0.50 each on average. These counts move charge from anions to cations, so they compare only between sites with like neighbours, and to about 0.03 electron. In our tests such counts followed large changes of a gradient, but not always those of about 10%. In a few test crystals an s electron was worth about −19 mm/s of shift, and a p electron +1."]}, "run_times": {"this_property": ["r²SCAN single point with electric field gradients (18 atoms, 192 k-points): 15 s on 16 vCPUs (AMD EPYC).", "r²SCAN single point (18 atoms, 192 k-points): 21 s on 16 vCPUs (AMD EPYC).", "Together these used 9.6 vCPU-minutes."]}}